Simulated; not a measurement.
{"formula": "Ga2Al3O8", "space_group": "C2/m", "property": "surface energy and work function", "of": {"face": "(0 0 1)", "terminations": ["Al, with Ga at 0.65 Å beneath it as cut", "Ga, with 4 O at 0.52 Å beneath it as cut"]}, "method": {"name": "r²SCAN on a slab", "program": "dft", "known_error": "In our r²SCAN tests on four faces of Fe and Ni, work functions were 0.25 to 1.0 eV too low, and Fe's mean surface energy matched measurement; other magnets' are untested."}, "notes": ["The slab was started in the crystal's magnetic order, and no other was tried at the face.", "The surface stress is rough: in our test on one face of a metal, it went from 0.8 to 1.9 N/m with the mesh and the thickness.", "The cut breaks 10.8 Al–O (1.88 to 1.93 Å) and 7.2 Ga–O (1.86 Å) bonds per nm², for the two new faces together.", "The slab's two sides differ, so its energy and stress are their means, and any pair of numbers is in the order of the terminations.", "The slab is bare and stoichiometric. A learned potential (PET-OMat) chose its cut and starting positions, from which r²SCAN relaxed it, with its middle held. A reconstruction may have been missed, and no other thickness was tried.", "The remaining notes are on the crystal's structure and ground state.", "r²SCAN can give a metal moments that are too large, or that the real one lacks, and can choose the wrong order."], "caution": "Some of these results are doubtful; see the notes after them.", "structure": {"cell": {"a": 9.738, "b": 5.708, "c": 4.899, "beta": 111.75}, "sites": [["Ga", "4i", 0.3152, 0, 0.8567], ["Al", "2a", 0, 0, 0], ["Al", "4h", 0, 0.2595, 0.5], ["O", "4i", 0.1103, 0, 0.7439], ["O", "4i", 0.3874, 0, 0.2647], ["O", "8j", 0.1095, 0.2364, 0.2554]], "relaxed_in": "r²SCAN", "starting_structure": "a calculated one from the Alexandria database", "slab": {"atoms": 39, "thickness_A": 13.7, "surface_cell": {"a": 5.64, "b": 5.64, "gamma": 119.2}}}, "values": {"mean_surface_energy_J_per_m2": 1.22, "work_function_eV": [5.14, 8.77], "mean_tensile_surface_stress_averaged_over_directions_N_per_m": -2.4, "outer_atoms_move_out_from_slab_middle_A": [{"Al": -0.87}, {"Ga": -1.34}]}, "ground_state": {"method": "r²SCAN", "program": "dft", "energy_above_hull_meV_per_atom": 94, "magnetic_order": "ferromagnetic"}, "notes_on_the_results": {"notes": ["Relaxing forms new Al–O bonds of 1.69 Å in place of severed ones.", "It moves Al atoms by up to 1.6 Å, so the values are of a face that has rearranged, and may no longer end as it was cut.", "Another cut of this face gives 1.12 J/m².", "The remaining notes are on the crystal's structure and ground state.", "The crystal's carriers and moments are those of holes in its anions' p bands. A functional without exact exchange spreads such holes too far, and so can a hybrid on the same symmetric structure. A real crystal would probably trap them, on single anions or in bonds between two, and not be a magnetic metal."]}, "run_times": {"this_property": ["The learned potential PET-OMat, first guess at the structure, which DFT may not use (13 atoms): 13 s on 4 vCPUs (AMD EPYC).", "The learned potential PET-OMat, screening and relaxations of candidate slabs, 4 runs: from 72 s (at most 200 atoms, 2 faces) to 4.5 min (at most 96 atoms, 12 faces) on 16 vCPUs (AMD EPYC), summing to 9.2 min.", "r²SCAN relaxation in a fixed cell, 4 runs (spin-polarised, cell with vacuum): from 1.9 min (39 atoms, 56 k-points, 6 steps) to 3.1 min (39 atoms, 49 k-points, 11 steps) on 16 vCPUs, summing to 9.4 min.", "r²SCAN single point, 8 runs (spin-polarised): from 15 s (13 atoms, 1,500 k-points) to 3.5 min (52 atoms, 80 k-points, cell with vacuum) on 16 vCPUs, summing to 17 min.", "r²SCAN single point with band energies, 2 runs (spin-polarised, cell with vacuum): 2.3 min (52 atoms, 80 k-points, bands at 29 k-points) and 3.3 min (78 atoms, 60 k-points, bands at 22 k-points) on 16 vCPUs.", "Together these used 11 vCPU-hours.", "These runs were for 4 cuts of its faces together."]}}